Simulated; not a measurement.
{"series": "Capture at the levels of Mg_Al–Ti_Al in wurtzite AlN", "what_changes": "the charge", "about": "These values are gathered from the members' own records, and the series may have further members that aren't given here. A pair of members is compared in the methods that have both. The methods disagree on it if two put it in opposite orders, each by more than any stated margin, and it's otherwise too close to tell if one is within that margin. Signs are counted likewise. A percentage is null where the mean size is within the margin. Agreement between methods doesn't show that they're right.", "quantities": [{"quantity": "the level above the valence band, in eV", "methods_and_checks": ["DFT, in supercells of 120 to 224 sites, with the screened hybrid HSE06, r²SCAN with 1/ε∞ of exact exchange (DD-r²SCAN), the middle-range hybrid HISS and plain r²SCAN. Each has its own band edges and its own curves, along the line between the two charges' minima. A small v is a vacancy. HSE06's levels passed their lab check, missing 55 measured ones, mostly in Si, Ge and GaN, by 0.13 eV on average (10% of the gap), while HISS's and r²SCAN's failed it. HSE06's differences within a host missed by 0.14 eV, nearly their own mean size, its only three in oxides were about 0.4 eV too shallow, and no gate oxide or silicon nitride was checked."], "members": [{"member": "(+1/0)", "note": "It's outside the gap in r²SCAN.", "HSE06": 0.22, "DD-r²SCAN": 0.71, "HISS": 0.61, "r²SCAN": -0.14}, {"member": "(0/-1)", "HSE06": 4.07, "DD-r²SCAN": 4.45, "HISS": 4.22, "r²SCAN": 3.74}], "agreement": {"margin": 0.03, "all methods": {"on_each_member's_sign": {"agree": 1, "disagree": 1}, "on_each_pair's_order": {"agree": 1, "disagree": 0}}, "DD-r²SCAN against HSE06": {"on_each_member's_sign": {"agree": 2, "disagree": 0}, "on_each_pair's_order": {"agree": 1, "disagree": 0}, "mean_difference": 0.435, "mean_absolute_difference_as_percent_of_the_mean_size": 20.3, "mean_absolute_difference_in_changes_between_members_as_percent_of_their_mean_size": 2.9}, "HISS against HSE06": {"on_each_member's_sign": {"agree": 2, "disagree": 0}, "on_each_pair's_order": {"agree": 1, "disagree": 0}, "mean_difference": 0.27, "mean_absolute_difference_as_percent_of_the_mean_size": 12.6, "mean_absolute_difference_in_changes_between_members_as_percent_of_their_mean_size": 6.2}, "r²SCAN against HSE06": {"on_each_member's_sign": {"agree": 1, "disagree": 1}, "on_each_pair's_order": {"agree": 1, "disagree": 0}, "mean_difference": -0.345, "mean_absolute_difference_as_percent_of_the_mean_size": 16.1, "mean_absolute_difference_in_changes_between_members_as_percent_of_their_mean_size": 0.8}}}, {"quantity": "the mean of the two charges' relaxation energies, in eV", "methods_and_checks": ["DFT, in supercells of 120 to 224 sites, with the screened hybrid HSE06, r²SCAN with 1/ε∞ of exact exchange (DD-r²SCAN), the middle-range hybrid HISS and plain r²SCAN. Each has its own band edges and its own curves, along the line between the two charges' minima. A small v is a vacancy. These missed their lab check: 20 in HSE06, mostly in GaN, were too large by 0.17 eV on average (53% of their mean), as an offset and not a factor, though changes within a host were good to 28%."], "members": [{"member": "(+1/0)", "note": "HSE06's and r²SCAN's rest on an extended curve.", "HSE06": 0.68, "DD-r²SCAN": 0.81, "HISS": 0.91, "r²SCAN": 0.4}, {"member": "(0/-1)", "HSE06": 0.86, "DD-r²SCAN": 0.91, "HISS": 0.96, "r²SCAN": 0.79}], "agreement": {"margin": 0.03, "all methods": {"on_each_member's_sign": {"agree": 2, "disagree": 0}, "on_each_pair's_order": {"agree": 1, "disagree": 0}}, "DD-r²SCAN against HSE06": {"on_each_member's_sign": {"agree": 2, "disagree": 0}, "on_each_pair's_order": {"agree": 1, "disagree": 0}, "mean_difference": 0.09, "mean_absolute_difference_as_percent_of_the_mean_size": 11.7, "mean_absolute_difference_in_changes_between_members_as_percent_of_their_mean_size": 44.4}, "HISS against HSE06": {"on_each_member's_sign": {"agree": 2, "disagree": 0}, "on_each_pair's_order": {"agree": 1, "disagree": 0}, "mean_difference": 0.165, "mean_absolute_difference_as_percent_of_the_mean_size": 21.4, "mean_absolute_difference_in_changes_between_members_as_percent_of_their_mean_size": 72.2}, "r²SCAN against HSE06": {"on_each_member's_sign": {"agree": 2, "disagree": 0}, "on_each_pair's_order": {"agree": 1, "disagree": 0}, "mean_difference": -0.175, "mean_absolute_difference_as_percent_of_the_mean_size": 22.7, "mean_absolute_difference_in_changes_between_members_as_percent_of_their_mean_size": 116.7}}}]}